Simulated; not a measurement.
{"formula": "Ba3Ti4O9", "space_group": "C2", "property": "electric field gradients and quadrupole couplings", "method": {"name": "r²SCAN+U (U = 1.4 eV on Ti)", "program": "dft", "known_error": "In our tests on 74 crystals, none a known magnet or with a U, 83 quadrupole couplings lay typically 10% from the measured ones, but small ones can be far off, and in four salts with nearly degenerate d orbitals Fe's Mössbauer splittings were mostly 1.6 to 3 times too large."}, "notes": ["The gradients are for atoms at rest. Vzz is the tensor's principal value of largest size. A coupling is the size of eQVzz/h, for the isotope's tabulated quadrupole moment Q (Stone, IAEA, INDC(NDS)-0833, 2021). A site's number counts its element's sites in the structure's order.", "The gradients are those of the magnetic state, whose order, uneven filling of the orbitals or slight distortion can give a site a gradient or an asymmetry that the structure's symmetry forbids. Where it makes a site's atoms differ, the largest is given. An NQR line leaves out the hyperfine field of that order, which would split it.", "The remaining notes are on the crystal's structure and ground state.", "r²SCAN+U can choose the wrong magnetic order, or give one to a crystal that really has none.", "A U can give moments to a compound with one d electron that really has none, as it does the metal SrVO₃, and VO₂, whose ions really pair.", "With a U, an order of the d orbitals can distort a crystal far more than it really does."], "caution": "Some of these results are doubtful; see the notes after them.", "structure": {"cell": {"a": 9.868, "b": 5.655, "c": 8.401, "beta": 112.56}, "sites": [["Ba", "2a", 0, 0, 0], ["Ba", "4c", 0.0742, 0.5043, 0.731], ["Ti", "4c", 0.1588, 0.0116, 0.4824], ["Ti", "4c", 0.2198, 0.5019, 0.1551], ["O", "2a", 0, 0.5063, 0], ["O", "4c", 0.0576, 0.0009, 0.6664], ["O", "4c", 0.1999, 0.7495, 0.3267], ["O", "4c", 0.2056, 0.2644, 0.3409], ["O", "4c", 0.2495, 0.7617, 0.9952]], "relaxed_in": "r²SCAN+U (U = 1.4 eV on Ti)", "starting_structure": "a calculated one from the Open Quantum Materials Database"}, "values": {"sites": {"Ba1": {"Vzz_1e21_V_per_m2": 12.8, "asymmetry": 0.05, "isotope": "137Ba", "quadrupole_coupling_size_MHz": 72.9, "highest_NQR_line_MHz": 36.5}, "Ba2": {"Vzz_1e21_V_per_m2": 15.4, "asymmetry": 0.08, "isotope": "137Ba", "quadrupole_coupling_size_MHz": 87.8, "highest_NQR_line_MHz": 44.0}, "Ti1": {"Vzz_1e21_V_per_m2": -9.77, "asymmetry": 0.65, "Vzz_axis": "at 52° to its shortest bond (to O)", "isotope": "49Ti", "quadrupole_coupling_size_MHz": 58.4, "highest_NQR_line_MHz": 11.9}, "Ti2": {"Vzz_1e21_V_per_m2": 3.9, "asymmetry": 0.65, "Vzz_axis": "at 24° to its shortest bond (to O)", "isotope": "49Ti", "quadrupole_coupling_size_MHz": 23.3, "highest_NQR_line_MHz": 4.77}, "O1": {"Vzz_1e21_V_per_m2": 2.45, "asymmetry": 0.15, "isotope": "17O", "quadrupole_coupling_size_MHz": 1.52, "highest_NQR_line_MHz": 0.454}, "O2": {"Vzz_1e21_V_per_m2": 1.1, "asymmetry": 0.13, "isotope": "17O", "quadrupole_coupling_size_MHz": 0.68, "highest_NQR_line_MHz": 0.203}, "O3": {"Vzz_1e21_V_per_m2": 0.93, "asymmetry": 0.51, "isotope": "17O", "quadrupole_coupling_size_MHz": 0.575, "highest_NQR_line_MHz": 0.165}, "O4": {"Vzz_1e21_V_per_m2": 0.8, "asymmetry": 0.88, "isotope": "17O", "quadrupole_coupling_size_MHz": 0.496, "highest_NQR_line_MHz": 0.134}, "O5": {"Vzz_1e21_V_per_m2": 1.39, "asymmetry": 0.32, "isotope": "17O", "quadrupole_coupling_size_MHz": 0.858, "highest_NQR_line_MHz": 0.252}}}, "ground_state": {"method": "r²SCAN+U", "program": "dft", "energy_above_hull_meV_per_atom": 57, "magnetic_order": "antiferromagnetic"}, "notes_on_the_results": {"notes": ["Where the asymmetry is near 1, Vzz's sign and axis say little.", "The remaining notes are on the crystal's structure and ground state.", "The crystal's relaxation began in space group R-3m with 16 atoms in the primitive cell, and didn't keep that symmetry.", "The lowest calculated mixture of competing phases rests on the fitted energy of Ti, with which that metal's compounds are usually off by 0.1 eV for each of its atoms, and seldom by over 0.3. Alloys and other metal-rich compounds of Ti are left out in r²SCAN+U, and one of them might lower the mixture.", "The electrons with a U may settle in several states, and this is the lowest that a search found in this cell."]}, "run_times": {"this_property": ["r²SCAN+U single point with electric field gradients (32 atoms, 120 k-points, spin-polarised): 2.4 min on 16 vCPUs (AMD EPYC)."]}}